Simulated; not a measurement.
{"formula": "LiTl2CeBr6", "space_group": "P2_1/c", "property": "magnetic ground state among collinear orders", "method": {"name": "r²SCAN+U (U = 1 eV on Ce)", "program": "dft", "known_error": "On oxides and halides of Ce and uranium we have tested it on only two measured magnets, which are too few to give its error."}, "notes": ["The moments are spins alone, and a site's is that within a sphere whose radius is about 0.4 of its atom's shortest bond.", "The values with spin–orbit coupling rest on a further run, with no atom moved and the spins started along c. All the others leave it out. A small change in Ce's spin doesn't show that the coupling matters little.", "This is the lowest state found from seven collinear starts.", "The electrons with a U may settle in several states, and this is the lowest that a search found in this cell. The moment on Ce is the spin alone, without the orbital moment, which opposes the spin and is usually larger.", "In our tests on UO₂, CeO₂ and CeF₃, the gap in r²SCAN+U was about 1 to 3 eV too narrow (against the measured gaps in Chen and Kaltsoyannis, J. Phys. Chem. C 126, 11426, 2022; Lukens et al., Chemical Science, 2023; and Itoh et al., Journal of Luminescence, 2009)."], "caution": "Some of these results are doubtful; see the notes after them.", "values": {"magnetic_order": "ferromagnetic", "kind_of_order_is_decided_in_this_method": false, "net_moment_μB_per_formula_unit": 1.0, "magnetisation_T": 0.035, "site_moments_μB": {"Ce": 1.01}, "with_spin_orbit": {"sizes_of_spin_moments_μB": {"Ce": 1.0}, "net_spin_moment_μB_per_formula_unit": 0.99}, "without_it_on_the_same_k_points": {"sizes_of_spin_moments_μB": {"Ce": 1.01}, "net_spin_moment_μB_per_formula_unit": 1.0}}, "structure": {"cell": {"a": 7.558, "b": 7.98, "c": 13.2, "beta": 124.34}, "sites": [["Li", "2a", 0, 0, 0], ["Tl", "4e", 0.2219, 0.0775, 0.7467], ["Ce", "2d", 0.5, 0, 0.5], ["Br", "4e", 0.1389, 0.2015, 0.4527], ["Br", "4e", 0.2551, 0.6931, 0.4531], ["Br", "4e", 0.3379, 0.018, 0.2412]], "relaxed_in": "r²SCAN+U (U = 1 eV on Ce)", "starting_structure": "a calculated one from the Alexandria database"}, "ground_state": {"method": "r²SCAN+U", "program": "dft", "energy_above_hull_meV_per_atom": 32}, "notes_on_the_results": {"notes": ["The magnetic order is undecided, since the lowest states are too close to rank with confidence. One of them has opposed spins and no net moment, and the values are for another. The spins lie 7.6 Å or more apart and hardly couple, so they would be paramagnetic at all but the lowest temperatures."]}}